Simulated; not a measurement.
{"formula": "CaZn2As2", "space_group": "P-3m1", "property": "shifts of the vibrations at Γ with pressure", "method": {"name": "harmonic modes at Γ, from force constants by perturbation theory in r²SCAN, in cells with 2% less and more volume, with the shape and atoms relaxed", "program": "The DFT code, with our own scripts for the modes and their slopes", "known_error": "In our tests on 14 insulators without moments, half of 62 measured slopes, all under 10 cm⁻¹ per GPa, were met within 0.4, and nine in ten within 1.1."}, "notes": ["A Grüneisen parameter is −d ln ν/d ln V, and a slope is that times the frequency over the bulk modulus, both at zero pressure and 0 K.", "In our tests, two codes' Grüneisen parameters differed by up to 0.15 for lines above 170 cm⁻¹, and mostly by up to 0.4 for those from 90 to 150, and none under 90 was compared. For a line near 90 cm⁻¹ that pressure softens fast, they were −5.9 and −4.4.", "Polar modes are taken at their transverse frequencies."], "structure": {"cell": {"a": 4.146, "c": 6.99}, "sites": [["Ca", "1a", 0, 0, 0], ["Zn", "2d", "1/3", "2/3", 0.3691], ["As", "2d", "1/3", "2/3", 0.7404]], "relaxed_in": "r²SCAN", "starting_structure": "a measured one from the Crystallography Open Database"}, "values": {"highest_mode_slope_cm-1_per_GPa": 4.2, "highest_mode_gruneisen_parameter": 1.26, "least_gruneisen_parameter_of_modes_from_50_cm-1": 1.1, "modes": [{"frequency_cm-1": 70, "symmetry": "Eg", "allowed_in": "Raman", "gruneisen_parameter": 1.1, "slope_cm-1_per_GPa": 1.2, "kinetic_energy_and_motion": "Zn 52%, As 48%"}, {"frequency_cm-1": 124, "symmetry": "A1g", "allowed_in": "Raman", "gruneisen_parameter": 1.4, "slope_cm-1_per_GPa": 2.7, "kinetic_energy_and_motion": "Zn 94%"}, {"frequency_cm-1": 146, "symmetry": "Eu", "allowed_in": "infrared", "gruneisen_parameter": 2.1, "slope_cm-1_per_GPa": 4.8, "kinetic_energy_and_motion": "Ca 73%, Zn 27%"}, {"frequency_cm-1": 162, "symmetry": "A2u", "allowed_in": "infrared", "gruneisen_parameter": 2.2, "slope_cm-1_per_GPa": 5.6, "kinetic_energy_and_motion": "As 53%, Zn 31%, Ca 16%; stretches Zn–As"}, {"frequency_cm-1": 188, "symmetry": "A1g", "allowed_in": "Raman", "gruneisen_parameter": 1.36, "slope_cm-1_per_GPa": 3.9, "kinetic_energy_and_motion": "As 94%"}, {"frequency_cm-1": 196, "symmetry": "Eu", "allowed_in": "infrared", "gruneisen_parameter": 1.86, "slope_cm-1_per_GPa": 5.6, "kinetic_energy_and_motion": "As 53%, Zn 32%; stretches Zn–As"}, {"frequency_cm-1": 200, "symmetry": "Eg", "allowed_in": "Raman", "gruneisen_parameter": 1.64, "slope_cm-1_per_GPa": 5.0, "kinetic_energy_and_motion": "As 52%, Zn 48%; stretches Zn–As"}, {"frequency_cm-1": 217, "symmetry": "A2u", "allowed_in": "infrared", "gruneisen_parameter": 1.26, "slope_cm-1_per_GPa": 4.2, "kinetic_energy_and_motion": "Ca 72%, Zn 28%"}], "bulk_modulus_GPa": 65, "percent_change_of_axes_for_1_percent_of_volume": {"a": 0.3, "c": 0.39}}, "ground_state": {"method": "r²SCAN", "program": "dft", "energy_above_hull_meV_per_atom": 0, "magnetic_order": "none"}, "notes_on_the_results": {"notes": ["A separate calculation of its harmonic spectrum, by frozen waves, found no imaginary mode at its own wavevectors.", "The remaining notes are on the crystal's structure and ground state.", "At its size, the gap in r²SCAN is typically 20 to 40% too narrow, by our tests, and can be under half the real one."]}, "run_times": {"this_property": ["r²SCAN relaxation in a fixed cell, 5 runs (5 atoms, 450 k-points): from 7 s (1 step) to 19 s (4 steps) on 4 vCPUs, summing to 71 s.", "r²SCAN DFPT Γ-point phonons with their ground state, 3 runs (5 atoms, 243 k-points): 11 to 14 s each on 16 vCPUs (AMD EPYC), summing to 37 s.", "Together these used 15 vCPU-minutes."]}}